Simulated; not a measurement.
{"formula": "UO2", "space_group": "Fm-3m", "property": "relaxed structure and ground state", "method": {"name": "revPBE", "program": "dft", "in_general": "The crystal is relaxed with density functional theory in a plane-wave PAW code, using revPBE, a GGA functional, with spin. DFT starts from a learned potential's guess (PET-MAD or PET-OMat) where that lies near the starting structure, and from the starting structure too where the guess goes far. A few collinear magnetic orders are tried wherever a moment survives, and the relaxation keeps the starting symmetry unless such an order lowers it. All this is at 0 K, for perfectly ordered crystals, without zero-point energy, spin–orbit coupling, a Hubbard U or long-range dispersion forces.", "caveats": ["The moments on uranium are the spins alone, without the orbital moment, which opposes the spin and is usually as large or larger. The real moments on uranium, and their order, may be quite different, or they may vanish.", "The ground state's runs didn't search the filling of the open d or f shell, so a state of lower energy, perhaps with a gap, may have been missed."]}, "notes": ["The moments on uranium are the spins alone, without the orbital moment, which opposes the spin and is usually as large or larger. The real moments on uranium, and their order, may be quite different, or they may vanish.", "Uranium has no stable isotope, so this crystal is radioactive."], "caution": "Some of these results are doubtful; see the notes after them.", "structure": {"cell": {"a": 5.45}, "sites": [["U", "4a", 0, 0, 0], ["O", "8c", 0.25, 0.25, 0.25]], "relaxed_in": "revPBE", "starting_structure": "a measured one from the Crystallography Open Database", "before_relaxation": {"space_group": "Fm-3m", "cell": {"a": 5.468}, "sites": [["U", "4a", 0, 0, 0], ["O", "8c", 0.25, 0.25, 0.25]]}}, "values": {"volume_Å3_per_atom": 13.49, "density_g_per_cm3": 11.08, "formation_energy_eV_per_atom": -3.095, "band_gap_eV": 0.0, "magnetic_order": "ferromagnetic", "net_spin_moment_μB_per_formula_unit": 2.0, "largest_atomic_spin_moment_μB": 1.69}, "measured": ["Measured at an unlisted temperature: a = 5.468 Å (Wyckoff, Crystal Structures, volume 1, 1963; COD 9009049). The relaxed volume is 1.0% smaller."], "notes_on_the_results": {"notes": ["Relaxed UO₂: space group Fm-3m, 3 atoms in the primitive cell, 13.49 Å³ per atom, 11.08 g/cm³", "Neighbours: U has 8 O at 2.36 Å [UO₈ cube]. O has 4 U at 2.36 Å. The shortest U–U distance is 3.85 Å.", "Formation energy: −3.095 eV per atom, from α-U (space group Cmcm) and O₂ molecules.", "Magnetism: ferromagnetic, with a net moment of 2.00 μB per formula unit (μ₀M = 0.576 T). The moments within atomic spheres, whose radii are about 0.4 of each atom's shortest bond and so grow with it, are U 1.69, O −0.05 μB.", "This is the lowest state found from 15 collinear starts. On the structure relaxed from parallel spins, rougher runs with fewer k-points give the states these energies in meV per U, by the share of U–U pairs that are opposed: parallel, 0; 1/4 at 3.85 Å and half at 5.45 Å, +52; 1/3 at 3.85 Å and 1/3 at 5.45 Å, +87; half at 3.85 Å and all at 5.45 Å, +122. With each relaxed and with the full k-points, the best other state of short period lies 119 meV per U higher. An order that turns over less often, as with two layers up and two down, or unevenly, as with one spin in four, lies closer to parallel spins, at +49 meV per U with the full k-points, but isn't counted as the best other state. At least one more order whose period is longer than the shortest in its direction lies closer too, and isn't counted either. The list leaves out further states, from +138 up.", "The fillings of the 5f orbitals in these states weren't compared, so some of the difference between them may not be a coupling of the spins. A test from parallel spins can end in the filling that they have here, and so can't rule that out.", "Band gap (revPBE): none, so it is a metal. The density of states at the Fermi level, averaged over about 0.1 eV, is 1.89 per eV per atom. Its spin polarisation is 100%, in favour of the majority spin. It is a half-metal: the minority spin has a gap of 3.92 eV, with the Fermi level 3.44 eV above the gap's lower edge. But revPBE puts the filled 5f levels of uranium too high and the empty ones too low, which can close a gap, and makes what is said of the two spins unreliable. Such salts are usually insulators, so the real crystal may well have a gap."], "on_the_method": {"caveats": ["Band gap (revPBE): none, so it is a metal. The density of states at the Fermi level, averaged over about 0.1 eV, is 1.89 per eV per atom. Its spin polarisation is 100%, in favour of the majority spin. It is a half-metal: the minority spin has a gap of 3.92 eV, with the Fermi level 3.44 eV above the gap's lower edge. But revPBE puts the filled 5f levels of uranium too high and the empty ones too low, which can close a gap, and makes what is said of the two spins unreliable. Such salts are usually insulators, so the real crystal may well have a gap."]}}, "run_times": {"this_calculation": ["revPBE single point, 19 runs: from 1 s (3 atoms, 6×6×6 k-mesh, spin-polarised) to 16 s (6 atoms, 1,323 k-points, spin-polarised) on 4 vCPUs (AMD EPYC), summing to 1.8 min.", "revPBE single point (12 atoms, 675 k-points, spin-polarised): 16 s on 16 vCPUs (AMD EPYC).", "revPBE relaxation, 3 runs (spin-polarised): from 7 s (3 atoms, 1,024 k-points, 7 steps) to 13 s (6 atoms, 500 k-points, 6 steps) on 4 vCPUs (AMD EPYC), summing to 29 s.", "revPBE relaxation (12 atoms, 256 k-points, spin-polarised, 6 steps): 22 s on 16 vCPUs (Intel Xeon).", "revPBE single point with band energies, 3 runs (3 atoms, 17×17×17 k-mesh, spin-polarised): from 5 s (bands at 15 k-points) to 6 s (bands at 31 k-points) on 4 vCPUs (AMD EPYC), summing to 17 s.", "Together these used 20 vCPU-minutes."]}}